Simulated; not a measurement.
{"material": "amorphous As₂₁Ge₁₈Se₆₁", "family": "selector and phase-change alloys", "design": {"base": "Se", "second": "As", "second_percent": 21, "third": "Ge", "third_percent": 18, "fourth": null, "fourth_percent": 0}, "nominal_atomic_percent": {"As": 21.0, "Ge": 18.0, "Se": 61.0}, "method": "One cell of this glass, which learned potentials quenched from the melt and DFT then relaxed. One cell's values scatter about the glass's. The melts were cooled under a load, which was chosen to bring six trial glasses near their measured densities. So fast a quench leaves more disorder than a real glass has, and the composition may really crystallise or unmix. VASP then calculated the cells in r²SCAN+rVV10 at one k-point, without spin. A cell counts as relaxed if no force is over 0.15 eV/Å. A learned potential proposes how the ions follow a strain or a field, and directions in which it slides are pinned. That can leave one cell's modulus a fifth too high. The moduli are Voigt's averages, an upper bound. Neighbours are counted within 0.4 Å of the sum of their covalent radii but not across four-membered rings, and their means are over the atoms. The mean bond length averages each kind of bond's median. The formation energy is from the elements' crystals and molecules, whose runs had their own cutoff and k-meshes, with no correction. The electrons' responses are plain r²SCAN's. The spectrum is of independent electrons on a finer mesh, with the empty bands raised by HSE06's shift. Tauc's line is fitted where α is 100,000 to 400,000 per cm. The index is at 1550 nm, from that spectrum alone. The index leaves out the defects' absorption, below the Tauc gap or under 0.25 eV in r²SCAN. A nearly gapless cell's index can be a fifth from the others'.", "check_against_measurements": {"summary": "Against measurements on chalcogenide films and glasses, this method's mean error, and its root-mean-square error in a change, were: density 3% low and 4% (32 cases, and 1 with no value); Young's modulus 14% low and 20% (32 cases); index 7% high and 11% (18 cases); dielectric constant κ 4% high and 24% (8 cases, and 2 with no value); Tauc gap 22% low and 29% (27 cases). Over amorphous materials of all sorts, they were 1% high and 2% for 50 bond lengths, and 1% high and 13% for 53 coordination numbers. Between like materials the Tauc gap did no better than predicting no change. There were too few cases to judge dielectric constant κ. No formation energy or thermal conductivity was compared.", "properties": {"density": {"bar": "met", "least_change_taken_as_resolved": "10%"}, "Young's modulus": {"bar": "missed, with an error in a change of 20%, against a bar of 13% and 44% for predicting no change", "least_change_taken_as_resolved": "22%"}, "refractive index": {"bar": "missed, with an error in a change of 11%, against a bar of 3.5% and 22% for predicting no change", "least_change_taken_as_resolved": "13%"}, "mean bond length": {"bar": "missed, with an error in a change of 2.7% among films, against a bar of 2% and 22% for predicting no change", "least_change_taken_as_resolved": "4%"}, "mean coordination number": {"bar": "missed, with an error in a change of 13% (15% among films), against a bar of 10% and 69% for predicting no change", "least_change_taken_as_resolved": "17%"}}, "failed": {"Tauc gap, between like materials": "an error in a change of 29%, against a bar of 9% and 24% for predicting no change"}}, "atoms_in_the_cell": {"As": 22, "Ge": 18, "Se": 62}, "density_g_per_cm3": 4.371, "youngs_modulus_gpa": 15.423, "mean_coordination": 2.549, "mean_bond_length_angstrom": 2.407, "formation_energy_ev_per_atom": -0.123, "bulk_modulus_gpa": 12.664, "shear_modulus_gpa": 5.945, "failures": [], "structure_from_the_learned_potential": {"cubic_cell_side_angstrom": 14.459, "positions_angstrom": {"As": [[0.684, 13.665, 11.788], [11.91, 1.342, 0.431], [5.005, 13.671, 8.265], [9.781, 8.613, 1.081], [11.21, 3.248, 12.529], [2.107, 6.165, 7.146], [0.809, 1.701, 11.708], [14.279, 6.785, 7.842], [10.852, 13.361, 9.878], [11.242, 7.855, 4.326], [7.482, 1.029, 6.12], [4.632, 3.339, 8.258], [9.607, 13.17, 2.515], [12.178, 9.748, 10.177], [0.877, 10.093, 1.691], [7.93, 5.072, 8.351], [10.131, 5.958, 3.179], [10.068, 5.21, 9.745], [9.793, 11.784, 8.269], [0.659, 8.052, 11.333], [5.117, 9.093, 3.654], [4.08, 7.838, 11.45]], "Ge": [[4.865, 6.054, 13.916], [12.959, 5.048, 1.11], [2.825, 0.323, 8.953], [10.895, 0.553, 5.22], [13.016, 12.886, 3.498], [2.168, 12.691, 0.41], [1.779, 13.136, 5.124], [8.022, 7.225, 5.622], [7.421, 12.203, 10.923], [3.455, 2.721, 4.76], [0.677, 3.274, 8.287], [2.043, 9.237, 6.217], [4.751, 0.155, 2.001], [5.778, 12.531, 4.784], [12.034, 6.755, 12.21], [8.548, 11.354, 14.357], [2.196, 4.958, 1.697], [5.002, 2.837, 0.526]], "Se": [[10.344, 9.974, 13.616], [13.23, 5.281, 10.975], [8.384, 10.447, 9.683], [3.214, 5.707, 12.281], [5.381, 2.342, 2.884], [14.264, 8.325, 5.967], [2.426, 9.349, 12.385], [13.385, 8.642, 12.91], [7.77, 13.119, 5.918], [5.189, 12.917, 10.538], [1.882, 1.577, 7.074], [8.991, 13.663, 0.224], [13.738, 2.99, 0.284], [13.787, 2.128, 9.849], [2.367, 14.329, 2.161], [2.854, 13.658, 12.856], [2.693, 3.189, 0.134], [7.636, 7.406, 7.947], [3.254, 8.125, 7.94], [11.666, 10.386, 7.919], [8.894, 14.038, 11.091], [11.807, 9.046, 2.335], [4.197, 14.21, 5.241], [9.171, 5.156, 5.242], [6.643, 11.261, 12.978], [6.152, 6.957, 4.177], [13.751, 4.551, 6.845], [9.938, 2.652, 0.094], [9.36, 3.271, 10.994], [11.992, 11.884, 11.367], [4.014, 6.487, 1.621], [1.295, 13.062, 9.573], [9.839, 7.122, 11.224], [2.771, 8.485, 4.07], [5.512, 0.662, 14.249], [6.469, 1.164, 8.354], [0.013, 11.765, 0.155], [0.254, 11.214, 3.86], [1.723, 4.358, 3.892], [6.511, 4.346, 14.038], [11.488, 12.693, 5.305], [9.689, 1.285, 7.121], [6.055, 12.685, 2.415], [12.042, 0.911, 12.476], [13.023, 1.564, 5.442], [2.374, 4.791, 9.127], [0.459, 6.374, 0.861], [3.035, 1.856, 10.754], [11.759, 12.605, 1.545], [4.998, 4.251, 6.124], [6.009, 4.675, 9.762], [11.143, 5.978, 14.321], [8.175, 10.266, 1.966], [2.388, 11.479, 6.845], [3.156, 10.744, 1.343], [5.744, 10.296, 5.625], [9.773, 1.079, 3.201], [13.835, 0.712, 3.428], [9.283, 9.124, 4.983], [12.195, 4.733, 3.349], [5.872, 7.998, 13.102], [0.049, 9.655, 9.599]]}}, "structure_relaxed_by_dft": {"cubic_cell_side_angstrom": 14.395, "positions_angstrom": {"As": [[0.77, 13.313, 11.747], [12.017, 1.381, 0.531], [4.928, 13.635, 8.027], [9.747, 8.598, 1.101], [11.23, 3.077, 12.417], [1.747, 6.066, 7.432], [0.796, 1.419, 11.764], [13.846, 6.822, 8.055], [10.831, 13.147, 9.481], [11.316, 7.739, 4.214], [7.34, 1.152, 5.969], [4.434, 3.361, 8.251], [9.543, 13.179, 2.481], [12.118, 9.604, 10.06], [0.91, 10.048, 1.937], [7.881, 4.968, 8.299], [10.156, 5.845, 3.099], [10.015, 5.081, 9.704], [9.663, 11.439, 8.052], [0.767, 8.036, 11.436], [5.17, 8.912, 3.594], [4.278, 8.292, 11.596]], "Ge": [[4.951, 6.276, 14.002], [12.975, 5.078, 1.01], [2.754, 0.252, 8.875], [10.758, 0.703, 5.143], [12.945, 12.901, 3.604], [2.218, 12.596, 0.456], [1.557, 12.922, 5.619], [8.137, 7.167, 5.586], [7.414, 12.137, 10.727], [3.333, 2.693, 4.732], [0.528, 3.162, 8.425], [2.126, 8.991, 6.336], [4.681, 0.32, 1.792], [5.614, 12.477, 4.603], [12.002, 6.771, 12.099], [8.454, 11.345, 14.236], [2.154, 4.944, 1.633], [5.063, 3.035, 0.421]], "Se": [[10.213, 9.897, 13.509], [13.346, 5.428, 10.853], [8.375, 10.246, 9.706], [3.43, 6.06, 12.226], [5.261, 2.463, 2.806], [14.287, 8.149, 5.973], [2.387, 9.602, 12.37], [13.288, 8.712, 12.817], [7.583, 13.169, 5.785], [5.176, 12.803, 10.27], [1.744, 1.575, 7.073], [8.995, 13.632, 0.161], [13.793, 3.072, 0.105], [13.639, 1.903, 9.965], [2.297, 0.141, 1.833], [2.985, 13.244, 12.741], [2.776, 3.4, 14.288], [7.711, 7.333, 7.898], [3.184, 7.871, 8.153], [11.604, 10.1, 7.748], [8.928, 13.955, 10.684], [11.83, 9.049, 2.271], [3.868, 14.004, 5.043], [9.349, 5.122, 5.271], [6.538, 11.448, 12.848], [6.306, 6.824, 4.123], [13.549, 4.467, 7.001], [10.026, 2.643, 0.094], [9.274, 3.193, 11.014], [11.936, 11.787, 11.131], [4.063, 6.333, 1.811], [1.339, 12.809, 9.496], [9.769, 7.015, 11.156], [2.853, 8.267, 4.186], [5.586, 0.882, 14.039], [6.306, 1.268, 8.203], [0.062, 11.637, 0.298], [0.216, 11.214, 4.093], [1.538, 4.175, 3.746], [6.626, 4.575, 13.996], [11.297, 12.765, 5.311], [9.508, 1.39, 7.032], [5.988, 12.773, 2.253], [12.052, 0.704, 12.572], [12.866, 1.724, 5.448], [2.185, 4.66, 9.366], [0.504, 6.463, 0.81], [2.994, 1.675, 10.752], [11.741, 12.644, 1.59], [4.673, 4.379, 6.136], [5.944, 4.669, 9.692], [11.116, 5.965, 14.19], [8.121, 10.277, 1.923], [2.655, 11.193, 6.937], [3.164, 10.803, 1.725], [5.885, 10.248, 5.448], [9.663, 1.18, 3.107], [13.924, 0.723, 3.613], [9.369, 9.055, 4.862], [12.239, 4.633, 3.23], [5.848, 8.366, 13.493], [0.084, 9.378, 9.473]]}}, "run_times": ["melt and quench on a learned NEP in LAMMPS, and an anneal on PET-MAD-S 1.6, 6 runs (98 to 102 atoms): 842 to 972 s each on 4 vCPUs (AMD EPYC).", "r²SCAN+rVV10 relaxation in VASP, 6 runs (98 to 102 atoms): 430 to 1,217 s each on 16 vCPUs (AMD EPYC, Intel Xeon).", "r²SCAN response to a field in VASP, 3 runs (98 to 102 atoms): 1,191 to 1,860 s each on 16 vCPUs (AMD EPYC, Intel Xeon).", "r²SCAN+rVV10 force constants in VASP, 3 runs (98 to 102 atoms): 488 to 671 s each on 16 vCPUs (AMD EPYC, Intel Xeon).", "r²SCAN+rVV10 elastic constants in VASP, 6 runs (98 to 102 atoms): 798 to 1,008 s each on 16 vCPUs (AMD EPYC, Intel Xeon).", "HSE06 levels in VASP, 4 runs (98 to 102 atoms): 183 to 239 s each on 16 vCPUs (AMD EPYC, Intel Xeon).", "r²SCAN optical spectrum in VASP, 4 runs (98 to 102 atoms): 387 to 822 s each on 16 vCPUs (AMD EPYC, Intel Xeon).", "r²SCAN response to a field in VASP, with no result: 7,612 s on 16 vCPUs (AMD EPYC)."]}